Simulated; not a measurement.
{"formula": "K2OsCOBr5", "space_group": "Pnma", "property": "band gap", "method": {"name": "HSE06, without phonons or spin–orbit coupling", "program": "dft", "known_error": "In our one test on a magnet of a 4d or 5d metal HSE06's gap was about 2 eV wider than the measured one, and in 44 magnetic insulators of 3d metals it missed by 0.7 eV on average."}, "notes": ["Spin–orbit coupling, which is left out, may change this gap.", "An atomic sphere holds only a third to three quarters of a 4d or 5d ion's spin.", "Coordinates of k are in the reciprocal axes of the conventional cell.", "The remaining notes are on the crystal's structure and ground state.", "A measured crystal that otherwise matches it is reported with a distortion to a lower symmetry, which the calculated one lacks.", "The magnetic orders were compared without spin–orbit coupling, which is strong on Os, and can change which is lowest.", "r²SCAN+rVV10 can choose the wrong magnetic order, or give one to a crystal that really has none."], "caution": "The crystal's structure or ground state is in some doubt; see the notes after the results.", "values": {"band_gap_eV": 1.98, "gap_type": "direct", "valence_top_at": "zone-boundary point k = (0, 0.5, 0.5)", "conduction_bottom_at": "zone-boundary point k = (0, 0.5, 0.5)", "least_direct_gap_eV": 1.98, "band_gap_with_spin_orbit_eV": null, "sizes_of_the_largest_moments_within_atomic_spheres_μB": {"Os": 0.45}}, "structure": {"cell": {"a": 13.989, "b": 10.606, "c": 7.234}, "sites": [["K", "8d", 0.1423, 0.001, 0.1715], ["Os", "4c", 0.1135, 0.25, 0.6854], ["C", "4c", 0.0185, 0.25, 0.513], ["O", "4c", 0.4637, 0.25, 0.1063], ["Br", "4c", 0.0041, 0.25, 0.9623], ["Br", "4c", 0.2322, 0.25, 0.4251], ["Br", "4c", 0.2586, 0.25, 0.9112], ["Br", "8d", 0.1141, 0.014, 0.6941]], "relaxed_in": "r²SCAN+rVV10", "starting_structure": "a measured one from the Crystallography Open Database"}, "ground_state": {"method": "r²SCAN+rVV10", "program": "dft", "energy_above_hull_meV_per_atom": 0, "band_gap_eV": 0.98, "band_gap_with_spin_orbit_eV": 0.83, "magnetic_order": "antiferromagnetic"}, "notes_on_the_results": {"notes": ["The conduction bands are as low at the zone-boundary point k = (0.5, 0.5, 0.5), to within 0.01 eV.", "HSE06 with spin–orbit coupling isn't set up here for magnets. The change that the coupling makes in r²SCAN+rVV10 would leave a gap of 1.84 eV, but what it does to this partly filled shell there needn't hold in HSE06.", "The remaining notes are on the crystal's structure and ground state.", "The crystal's relaxation began in space group Pna2_1 with 40 atoms in the primitive cell, and ended within 0.03 Å of the higher symmetry of space group Pnma.", "The ground state's band edges weren't searched for again with spin–orbit coupling, so its gap with that may be too wide."]}, "run_times": {"this_property": ["HSE06 single point with band energies (40 atoms, 4 k-points, bands at 6 k-points, spin-polarised): 82 s on 32 vCPUs (AMD EPYC)."]}}